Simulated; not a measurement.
{"formula": "CaCrO(AsO4)", "space_group": "C2/c", "property": "orbital make-up of the electronic states", "method": {"name": "r²SCAN+U (U = 1 eV on Cr), with Löwdin's projections of the states", "program": "our DFT code", "known_error": "In our tests on eleven compounds of Cr to Ni, VASP's U, which acts on other orbitals than our DFT code's, gave the d states 1 to 9 points more of the valence edge, in one made the lowest empty state another band's, and moved the d states' centre up by up to 0.4 eV and the anion's p down by up to 0.6 in the five where those were compared, while another choice of orbitals often changes a share by 10 to 60% of itself."}, "notes": ["Our DFT code projects the states on free atoms' orbitals, made orthogonal by Löwdin's method, and our own script averages over energy, so counts and shares are approximate.", "A shell's centre is the mean energy of the middle 80% of its filled states, over all its element's atoms, and its marks are the means around their 10% and 90% points. Its count includes its share of the bonds, so a formally empty shell has one too.", "What a shell has below the lowest energy that is counted, as in the 2s bands of N, O and F, is left out, so its count can be short.", "Energies are from the valence-band top, and states are counted down to −12 eV, or −17 for As 4s. A shell may have gaps between its marks, so its centre is a mean and needn't be a level. Weight in a distant band can pull a mark far out, and the centre too.", "The U lowers the filled states of the shell that it acts on and raises the empty ones, so these figures depend on its size.", "The shares of the highest filled and the lowest empty state are means over any states that are degenerate with them. Those within 0.3 eV can differ, since a flatter band nearby can outweigh that state.", "The rest of the states lies in shells that aren't named, such as most elements' outer s, or in no orbital, as between the atoms. Most metals' empty p shells aren't projected on, so their neighbours' counts and shares take in part of that weight.", "The empty d shell of Ca is projected on for the shares, and not for the counts.", "The d shell of Ca is wide enough to take in part of the neighbours' states, so its weight in the filled states can be too high.", "The remaining notes are on the crystal's structure and ground state.", "In our tests on oxides, the gap in r²SCAN with a U missed measured ones by 0.5 eV on average, and was about as often too wide as too narrow.", "r²SCAN+U can choose the wrong magnetic order, or give one to a crystal that really has none."], "structure": {"cell": {"a": 6.677, "b": 8.818, "c": 7.062, "beta": 113.59}, "sites": [["Ca", "4e", 0, 0.3224, 0.25], ["Cr", "4a", 0, 0, 0], ["As", "4e", 0, 0.681, 0.25], ["O", "4e", 0, 0.075, 0.25], ["O", "8f", 0.1094, 0.2115, 0.6162], ["O", "8f", 0.181, 0.4362, 0.9255]], "relaxed_in": "r²SCAN+U (U = 1 eV on Cr)", "starting_structure": "a calculated one from the Alexandria database"}, "values": {"filled_shells": {"Cr 3d": {"electrons_per_atom": 4.1, "centre_eV": -2.66, "lower_mark_eV": -5.8, "upper_mark_eV": -0.3}, "As 4s": {"electrons_per_atom": 0.5, "centre_eV": -10.68, "lower_mark_eV": -10.9, "upper_mark_eV": -9.3}, "As 4p": {"electrons_per_atom": 1.2, "centre_eV": -7.13, "lower_mark_eV": -7.7, "upper_mark_eV": -5.1}, "O 2p": {"electrons_per_atom": 5.1, "centre_eV": -4.43, "lower_mark_eV": -7.6, "upper_mark_eV": -1.9}}, "shares_within_0.3_eV_of_the_valence_band_top_percent": {"O 2p": 49, "Cr 3d": 46, "Ca 3d": 2, "the rest": 3}, "shares_within_0.3_eV_of_the_conduction_band_bottom_percent": {"Cr 3d": 65, "O 2p": 15, "As 4s": 6, "As 4p": 2, "Ca 3d": 1, "the rest": 12}, "shares_of_the_highest_filled_state_percent": {"O 2p": 54, "Cr 3d": 40, "Ca 3d": 2, "As 4p": 1, "the rest": 3}, "shares_of_the_lowest_empty_state_percent": {"Cr 3d": 66, "O 2p": 12, "As 4s": 7, "As 4p": 2, "Ca 3d": 1, "the rest": 12}}, "ground_state": {"method": "r²SCAN+U", "program": "our DFT code", "energy_above_hull_meV_per_atom": 45, "magnetic_order": "antiferromagnetic"}, "run_times": {"this_property": ["Our DFT code, r²SCAN+U single point with density of states, 2 runs (32 atoms, 48 k-points, 567-point k-mesh for the density of states, spin-polarised): 2.0 to 2.3 min each on 16 vCPUs (AMD EPYC).", "Of these, the runs added for the analysis of the shells (methods run: r²SCAN+U) used 31 vCPU-minutes.", "Of these, the runs added for the analysis of the band edges (methods run: r²SCAN+U) used 37 vCPU-minutes.", "A calculation may also rest on runs that weren't added for it."]}}